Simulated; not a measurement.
{"material": "amorphous Y₀.₉Al₀.₁O₁.₅ on Ge", "family": "amorphous insulators on silicon, germanium and other cubic channels", "design": {"channel": "Ge", "host": "Y", "guest": "Al", "share": 0.1, "nitrogen": 0}, "what": "one periodic stack of amorphous Y₀.₉Al₀.₁O₁.₅ and Ge(001), with two interfaces", "formula": "Al5Y45Ge88O91", "method": "A stack is periodic, with two abrupt interfaces on Ge(001), and has no native oxide, interlayer, hydrogen or fixed charge. The insulator has just enough extra anions to take the electrons of the faces' cut bonds. The insulator was melted and quenched between the faces by the learned potential PET-MAD, with every mass set to 25 u, under restraints that keep the channel whole, its back bonds free of anions, the anions apart and the film unpolarised. Then r²SCAN relaxed it for up to about eight steps at one k-point, with the channel's inner planes held, and lined up the two sides by the potentials at their atoms. The insulator's edges are medians over 6 cells of the glass alone, which PET-MAD quenched and r²SCAN relaxed. They are from PBE0 with 1/ε∞ of exact exchange, in one snapshot of PET-MAD's zero-point and 300 K vibrations. The channel's edges are HSE06's at r²SCAN's lattice, with the valence edge raised as spin–orbit coupling raises r²SCAN's. The code is our DFT code, but for the channel's lattice and spin–orbit shift and the glass's ε∞, which are VASP's.", "check_against_measurements": {"summary": "This method failed its check, against internal photoemission from one group on 12 channels and photoemission from seven groups on silicon. Between channels, a change in the insulator's conduction edge over the channel's valence edge was 0.68 eV off (root mean square), where 0.5 was allowed and predicting no change gives 0.70. A change of insulator was 0.69 eV off for electrons, against 0.64, and 0.87 for holes, against 0.92. Without silica, both were about twice as far off as predicting no change. Against internal photoemission, the conduction edges of insulators other than silica lay 0.5 eV too low on silicon, on average, and 0.5 eV too high on germanium. Barriers for holes were 0.7 eV too high on average, and Al₂O₃'s and HfO₂'s on silicon 0.9 to 2.3 eV too high. Nine of the alloy channels weren't compared, SiGe among them. The channel's gap, which the barrier for electrons subtracts, is unchecked, as are the density, the permittivity and the bonds.", "properties": {}}, "caveats": ["The potential feels no long-range field, and it sets where the ions near the interface end up, and so the interface's dipole. Melting eight pairs again in r²SCAN moved their mean barriers by up to 0.7 eV, and the standard errors leave that out.", "A stack has a gap if r²SCAN gives it over 0.3 eV at its one k-point. The others are averaged in, and the mean is unsound if they are the majority.", "By our own rule, a cell is partly crystallised if its cations' strongest Bragg peak is over half a perfect crystal's. Glassy ones have 0.15 to 0.4 of it, and some lie between.", "The hybrid's gaps of these glasses can miss those of real films by about 2 eV either way. Silica's is 9.9 eV against a measured 8.9 (Afanas'ev and Stesmans, 2000)."], "this_stack": {"electron_barrier_ev": 2.814, "hole_barrier_ev": 2.413, "r2scan_gap_at_one_k_point_ev": 0.838}, "mean_of_all_stacks": {"electron_barrier_ev": 2.796, "hole_barrier_ev": 2.43, "percent_with_a_gap": 90.0}, "partly_crystallised": false, "strongest_bragg_peak_of_the_cations": 0.288, "mean_atom_of_the_channel_faces": {"bonds_to_insulator_anions": 2.0, "bonds_to_insulator_cations": 0.0, "bonds_along_the_face": 0.0, "share_with_under_four_bonds": 0.0}, "largest_force_left_ev_angstrom": 0.671, "quench_ps": 13.8, "structure_from_learned_potential": {"lattice_angstrom": [[11.361, 0.0, 0.0], [0.0, 11.361, 0.0], [0.0, 0.0, 32.443]], "sites_fractional": [["Ge", 0.0, 0.0287, 0.4458], ["Ge", 0.2395, 0.22, 0.4455], ["Ge", 0.018, 0.5002, 0.4316], ["Ge", 0.2733, 0.7882, 0.4366], ["Ge", 0.4881, 0.9857, 0.4386], ["Ge", 0.787, 0.2889, 0.4323], ["Ge", 0.5194, 0.5116, 0.4427], ["Ge", 0.7418, 0.723, 0.4429], ["Ge", 0.1493, 0.3701, 0.3949], ["Ge", 0.3743, 0.1223, 0.3951], ["Ge", 0.1208, 0.8928, 0.398], ["Ge", 0.3852, 0.6351, 0.3976], ["Ge", 0.6257, 0.3822, 0.3943], ["Ge", 0.8819, 0.1312, 0.3933], ["Ge", 0.6319, 0.8699, 0.3983], ["Ge", 0.8839, 0.6328, 0.3943], ["Ge", 0.0096, 0.2549, 0.3505], ["Ge", 0.2487, 0.0029, 0.3505], ["Ge", 0.0057, 0.7602, 0.3519], ["Ge", 0.2617, 0.5068, 0.3521], ["Ge", 0.5006, 0.2512, 0.3521], ["Ge", 0.7521, 0.001, 0.3528], ["Ge", 0.5068, 0.7526, 0.3512], ["Ge", 0.7542, 0.5055, 0.3507], ["Ge", 0.125, 0.125, 0.3064], ["Ge", 0.375, 0.375, 0.3064], ["Ge", 0.125, 0.625, 0.3064], ["Ge", 0.375, 0.875, 0.3064], ["Ge", 0.625, 0.125, 0.3064], ["Ge", 0.875, 0.375, 0.3064], ["Ge", 0.625, 0.625, 0.3064], ["Ge", 0.875, 0.875, 0.3064], ["Ge", 0.0, 0.0, 0.2626], ["Ge", 0.25, 0.25, 0.2626], ["Ge", 0.0, 0.5, 0.2626], ["Ge", 0.25, 0.75, 0.2626], ["Ge", 0.5, 0.0, 0.2626], ["Ge", 0.75, 0.25, 0.2626], ["Ge", 0.5, 0.5, 0.2626], ["Ge", 0.75, 0.75, 0.2626], ["Ge", 0.125, 0.375, 0.2189], ["Ge", 0.375, 0.125, 0.2189], ["Ge", 0.125, 0.875, 0.2189], ["Ge", 0.375, 0.625, 0.2189], ["Ge", 0.625, 0.375, 0.2189], ["Ge", 0.875, 0.125, 0.2189], ["Ge", 0.625, 0.875, 0.2189], ["Ge", 0.875, 0.625, 0.2189], ["Ge", 0.0, 0.25, 0.1751], ["Ge", 0.25, 0.0, 0.1751], ["Ge", 0.0, 0.75, 0.1751], ["Ge", 0.25, 0.5, 0.1751], ["Ge", 0.5, 0.25, 0.1751], ["Ge", 0.75, 0.0, 0.1751], ["Ge", 0.5, 0.75, 0.1751], ["Ge", 0.75, 0.5, 0.1751], ["Ge", 0.125, 0.125, 0.1313], ["Ge", 0.375, 0.375, 0.1313], ["Ge", 0.125, 0.625, 0.1313], ["Ge", 0.375, 0.875, 0.1313], ["Ge", 0.625, 0.125, 0.1313], ["Ge", 0.875, 0.375, 0.1313], ["Ge", 0.625, 0.625, 0.1313], ["Ge", 0.875, 0.875, 0.1313], ["Ge", 0.0005, 0.0028, 0.0851], ["Ge", 0.256, 0.2411, 0.0865], ["Ge", 0.0004, 0.4997, 0.085], ["Ge", 0.2468, 0.7536, 0.0862], ["Ge", 0.5007, 0.0018, 0.0855], ["Ge", 0.7472, 0.2508, 0.0879], ["Ge", 0.5017, 0.5038, 0.0854], ["Ge", 0.7504, 0.7449, 0.0872], ["Ge", 0.1215, 0.3557, 0.0444], ["Ge", 0.3806, 0.1243, 0.0376], ["Ge", 0.1308, 0.8819, 0.0397], ["Ge", 0.3702, 0.6292, 0.0422], ["Ge", 0.6307, 0.3757, 0.0423], ["Ge", 0.8597, 0.1209, 0.0432], ["Ge", 0.6168, 0.8615, 0.0448], ["Ge", 0.8755, 0.6299, 0.0398], ["Ge", 0.9799, 0.2462, 0.998], ["Ge", 0.2742, 0.9828, 0.9911], ["Ge", 0.985, 0.7776, 0.997], ["Ge", 0.2567, 0.4789, 0.0052], ["Ge", 0.4887, 0.2777, 0.9964], ["Ge", 0.7554, 0.9671, 0.0018], ["Ge", 0.4797, 0.7651, 0.9957], ["Ge", 0.7807, 0.4723, 0.9972], ["O", 0.783, 0.2058, 0.8832], ["O", 0.3078, 0.2868, 0.8907], ["Y", 0.5645, 0.0633, 0.6012], ["O", 0.2254, 0.0301, 0.9424], ["Al", 0.4273, 0.7822, 0.5745], ["O", 0.9083, 0.9847, 0.4872], ["O", 0.2455, 0.0793, 0.8533], ["Y", 0.869, 0.8356, 0.5449], ["O", 0.996, 0.1874, 0.7082], ["O", 0.4769, 0.3497, 0.6542], ["O", 0.0877, 0.443, 0.5615], ["O", 0.8205, 0.0154, 0.7827], ["Al", 0.0314, 0.1009, 0.5733], ["O", 0.5624, 0.2912, 0.8414], ["O", 0.8948, 0.9296, 0.6842], ["Y", 0.3779, 0.8577, 0.68], ["Al", 0.3948, 0.1012, 0.7128], ["O", 0.2046, 0.7085, 0.474], ["Y", 0.2619, 0.9163, 0.8833], ["O", 0.206, 0.5122, 0.9549], ["Y", 0.3618, 0.4502, 0.914], ["Y", 0.1821, 0.6106, 0.5282], ["Y", 0.9716, 0.7822, 0.8876], ["O", 0.2231, 0.3249, 0.6335], ["O", 0.1231, 0.548, 0.6327], ["Y", 0.1515, 0.5893, 0.7018], ["Y", 0.7379, 0.6119, 0.8935], ["O", 0.6379, 0.6093, 0.459], ["Y", 0.8435, 0.1791, 0.7471], ["Y", 0.7233, 0.9125, 0.7211], ["O", 0.6207, 0.2063, 0.5519], ["Y", 0.1356, 0.2032, 0.7563], ["Y", 0.1677, 0.47, 0.8179], ["O", 0.3205, 0.231, 0.4922], ["O", 0.4359, 0.7441, 0.6278], ["O", 0.555, 0.7017, 0.5636], ["O", 0.0368, 0.7133, 0.9516], ["O", 0.8931, 0.9037, 0.9827], ["O", 0.9964, 0.9905, 0.8812], ["Y", 0.0397, 0.3154, 0.6623], ["Y", 0.4712, 0.524, 0.6299], ["Y", 0.748, 0.3236, 0.5865], ["O", 0.5048, 0.5202, 0.7885], ["Al", 0.1992, 0.444, 0.6009], ["Y", 0.9492, 0.5631, 0.5947], ["Y", 0.1492, 0.8618, 0.5886], ["O", 0.7537, 0.4562, 0.8523], ["O", 0.7128, 0.1827, 0.6306], ["O", 0.2839, 0.7565, 0.5577], ["O", 0.7944, 0.6927, 0.5864], ["Al", 0.7331, 0.8368, 0.8274], ["O", 0.9961, 0.1764, 0.9499], ["Y", 0.9097, 0.3304, 0.8408], ["Y", 0.2043, 0.7896, 0.7783], ["O", 0.8368, 0.4644, 0.5459], ["Y", 0.64, 0.754, 0.6292], ["O", 0.8764, 0.4168, 0.6353], ["O", 0.4484, 0.9348, 0.5678], ["O", 0.6759, 0.934, 0.6423], ["O", 0.0141, 0.8189, 0.7582], ["O", 0.5395, 0.2679, 0.9466], ["O", 0.3933, 0.169, 0.576], ["O", 0.4971, 0.459, 0.4927], ["O", 0.5586, 0.723, 0.9525], ["Y", 0.5251, 0.6356, 0.7347], ["Y", 0.0766, 0.9289, 0.7051], ["O", 0.6967, 0.0927, 0.715], ["O", 0.7436, 0.4852, 0.9453], ["O", 0.2914, 0.552, 0.862], ["O", 0.1393, 0.0082, 0.7625], ["O", 0.2125, 0.9399, 0.6451], ["Y", 0.6448, 0.3474, 0.8977], ["O", 0.1085, 0.1387, 0.4644], ["Y", 0.3485, 0.0502, 0.5258], ["O", 0.1486, 0.3936, 0.7126], ["O", 0.4981, 0.0744, 0.8187], ["O", 0.6509, 0.8501, 0.7815], ["Y", 0.4572, 0.6343, 0.8406], ["O", 0.4295, 0.8461, 0.8647], ["Y", 0.3831, 0.2195, 0.832], ["O", 0.4652, 0.227, 0.7317], ["O", 0.7159, 0.9625, 0.8622], ["O", 0.5633, 0.799, 0.7002], ["Y", 0.8373, 0.0283, 0.6317], ["Y", 0.0235, 0.4972, 0.9305], ["Y", 0.1498, 0.1814, 0.8999], ["O", 0.937, 0.5942, 0.886], ["O", 0.9057, 0.3905, 0.4442], ["O", 0.6352, 0.7323, 0.8529], ["O", 0.9199, 0.3923, 0.9837], ["O", 0.9229, 0.1976, 0.5528], ["O", 0.215, 0.7795, 0.7074], ["Y", 0.3382, 0.3575, 0.7032], ["Y", 0.6685, 0.4276, 0.7922], ["O", 0.6893, 0.0044, 0.9542], ["Y", 0.6053, 0.8631, 0.9076], ["O", 0.4422, 0.0628, 0.6605], ["O", 0.7702, 0.2677, 0.7981], ["O", 0.7799, 0.2572, 0.485], ["O", 0.7337, 0.5861, 0.7537], ["Y", 0.725, 0.0902, 0.5116], ["O", 0.6338, 0.5841, 0.6632], ["O", 0.7836, 0.7395, 0.4946], ["O", 0.3309, 0.4807, 0.5751], ["O", 0.0534, 0.1536, 0.6234], ["O", 0.5965, 0.4456, 0.5769], ["O", 0.0638, 0.3593, 0.8843], ["O", 0.1398, 0.8236, 0.8435], ["O", 0.2578, 0.1651, 0.6991], ["O", 0.5445, 0.0497, 0.4838], ["O", 0.365, 0.903, 0.4626], ["O", 0.3784, 0.3909, 0.9857], ["Y", 0.9345, 0.6421, 0.7747], ["O", 0.3763, 0.5502, 0.6944], ["O", 0.0658, 0.5059, 0.483], ["O", 0.9982, 0.1831, 0.8031], ["O", 0.7923, 0.7914, 0.9122], ["O", 0.2598, 0.3176, 0.7911], ["O", 0.1763, 0.0441, 0.5593], ["O", 0.7392, 0.9761, 0.564], ["O", 0.9581, 0.5972, 0.7071], ["Y", 0.9948, 0.9733, 0.8091], ["Y", 0.6116, 0.2415, 0.687], ["Y", 0.6738, 0.5862, 0.5339], ["O", 0.1467, 0.6115, 0.7725], ["O", 0.9793, 0.4661, 0.8018], ["Y", 0.6775, 0.1262, 0.8278], ["Y", 0.2631, 0.1317, 0.6284], ["Y", 0.4581, 0.3354, 0.5443], ["O", 0.8776, 0.7853, 0.8256], ["Y", 0.7918, 0.5113, 0.6936], ["O", 0.3896, 0.9678, 0.7383], ["O", 0.9739, 0.9564, 0.5849], ["O", 0.7348, 0.3478, 0.7205], ["O", 0.0378, 0.7157, 0.5591], ["Y", 0.4756, 0.9045, 0.7953], ["O", 0.3806, 0.8742, 0.9724], ["Y", 0.9606, 0.3551, 0.5136], ["O", 0.3961, 0.733, 0.7806], ["O", 0.5322, 0.5146, 0.8915], ["Y", 0.8485, 0.0527, 0.9146]]}, "structure_after_r2scan": {"lattice_angstrom": [[11.361, 0.0, 0.0], [0.0, 11.361, 0.0], [0.0, 0.0, 32.443]], "sites_fractional": [["Ge", 0.9943, 0.0269, 0.4453], ["Ge", 0.2339, 0.2179, 0.445], ["Ge", 0.0031, 0.4985, 0.4299], ["Ge", 0.2664, 0.7862, 0.4363], ["Ge", 0.4792, 0.9839, 0.4401], ["Ge", 0.7759, 0.2861, 0.4301], ["Ge", 0.5134, 0.512, 0.4427], ["Ge", 0.733, 0.723, 0.4428], ["Ge", 0.1419, 0.3719, 0.3959], ["Ge", 0.3707, 0.1206, 0.3954], ["Ge", 0.1148, 0.8894, 0.3979], ["Ge", 0.3797, 0.6352, 0.398], ["Ge", 0.6171, 0.382, 0.3937], ["Ge", 0.8775, 0.1308, 0.3929], ["Ge", 0.6248, 0.8704, 0.3993], ["Ge", 0.8753, 0.634, 0.3937], ["Ge", 0.0074, 0.2536, 0.3504], ["Ge", 0.2455, 0.0002, 0.3505], ["Ge", 0.0026, 0.7573, 0.351], ["Ge", 0.2587, 0.5043, 0.3519], ["Ge", 0.4969, 0.2485, 0.3512], ["Ge", 0.7494, 0.9986, 0.3523], ["Ge", 0.5046, 0.7504, 0.3511], ["Ge", 0.7498, 0.5035, 0.3502], ["Ge", 0.125, 0.125, 0.3064], ["Ge", 0.375, 0.375, 0.3064], ["Ge", 0.125, 0.625, 0.3064], ["Ge", 0.375, 0.875, 0.3064], ["Ge", 0.625, 0.125, 0.3064], ["Ge", 0.875, 0.375, 0.3064], ["Ge", 0.625, 0.625, 0.3064], ["Ge", 0.875, 0.875, 0.3064], ["Ge", 0.0, 0.0, 0.2626], ["Ge", 0.25, 0.25, 0.2626], ["Ge", 0.0, 0.5, 0.2626], ["Ge", 0.25, 0.75, 0.2626], ["Ge", 0.5, 0.0, 0.2626], ["Ge", 0.75, 0.25, 0.2626], ["Ge", 0.5, 0.5, 0.2626], ["Ge", 0.75, 0.75, 0.2626], ["Ge", 0.125, 0.375, 0.2189], ["Ge", 0.375, 0.125, 0.2189], ["Ge", 0.125, 0.875, 0.2189], ["Ge", 0.375, 0.625, 0.2189], ["Ge", 0.625, 0.375, 0.2189], ["Ge", 0.875, 0.125, 0.2189], ["Ge", 0.625, 0.875, 0.2189], ["Ge", 0.875, 0.625, 0.2189], ["Ge", 0.0, 0.25, 0.1751], ["Ge", 0.25, 0.0, 0.1751], ["Ge", 0.0, 0.75, 0.1751], ["Ge", 0.25, 0.5, 0.1751], ["Ge", 0.5, 0.25, 0.1751], ["Ge", 0.75, 0.0, 0.1751], ["Ge", 0.5, 0.75, 0.1751], ["Ge", 0.75, 0.5, 0.1751], ["Ge", 0.125, 0.125, 0.1313], ["Ge", 0.375, 0.375, 0.1313], ["Ge", 0.125, 0.625, 0.1313], ["Ge", 0.375, 0.875, 0.1313], ["Ge", 0.625, 0.125, 0.1313], ["Ge", 0.875, 0.375, 0.1313], ["Ge", 0.625, 0.625, 0.1313], ["Ge", 0.875, 0.875, 0.1313], ["Ge", 0.0015, 0.0015, 0.0849], ["Ge", 0.2535, 0.2416, 0.0864], ["Ge", 0.9994, 0.4979, 0.085], ["Ge", 0.2481, 0.7519, 0.0862], ["Ge", 0.4995, 0.0015, 0.086], ["Ge", 0.7481, 0.2485, 0.088], ["Ge", 0.5019, 0.5021, 0.0863], ["Ge", 0.7515, 0.7433, 0.0875], ["Ge", 0.1177, 0.3542, 0.0432], ["Ge", 0.3756, 0.1211, 0.0377], ["Ge", 0.1299, 0.8778, 0.0393], ["Ge", 0.3715, 0.6249, 0.0423], ["Ge", 0.6244, 0.3695, 0.0433], ["Ge", 0.8607, 0.1191, 0.0422], ["Ge", 0.6162, 0.8597, 0.046], ["Ge", 0.8729, 0.6252, 0.0391], ["Ge", 0.9747, 0.2458, 0.995], ["Ge", 0.2728, 0.9775, 0.9902], ["Ge", 0.9824, 0.7749, 0.9969], ["Ge", 0.2577, 0.4743, 0.0059], ["Ge", 0.4821, 0.2723, 0.9967], ["Ge", 0.7526, 0.9645, 0.0025], ["Ge", 0.4831, 0.7602, 0.9965], ["Ge", 0.7694, 0.4671, 0.9983], ["O", 0.7665, 0.206, 0.884], ["O", 0.2887, 0.284, 0.8819], ["Y", 0.5486, 0.0585, 0.5989], ["O", 0.2201, 0.0165, 0.9417], ["Al", 0.3995, 0.7819, 0.575], ["O", 0.8988, 0.9878, 0.486], ["O", 0.2382, 0.0694, 0.848], ["Y", 0.8437, 0.8347, 0.5471], ["O", 0.9628, 0.2147, 0.7149], ["O", 0.4254, 0.3453, 0.6641], ["O", 0.0584, 0.4552, 0.5587], ["O", 0.8089, 0.029, 0.7846], ["Al", 0.0054, 0.1096, 0.5772], ["O", 0.5494, 0.2884, 0.8387], ["O", 0.8669, 0.9458, 0.6876], ["Y", 0.3523, 0.8574, 0.6805], ["Al", 0.3548, 0.0986, 0.7182], ["O", 0.1967, 0.7056, 0.4734], ["Y", 0.2395, 0.912, 0.8816], ["O", 0.1987, 0.5139, 0.9575], ["Y", 0.3333, 0.4437, 0.9109], ["Y", 0.1498, 0.6195, 0.528], ["Y", 0.9495, 0.7764, 0.8875], ["O", 0.1677, 0.3033, 0.6211], ["O", 0.0972, 0.5363, 0.6329], ["Y", 0.1268, 0.589, 0.7006], ["Y", 0.7099, 0.6106, 0.8992], ["O", 0.6336, 0.6062, 0.4582], ["Y", 0.8005, 0.18, 0.7429], ["Y", 0.6933, 0.9088, 0.7195], ["O", 0.6056, 0.2092, 0.5523], ["Y", 0.1017, 0.2101, 0.7605], ["Y", 0.1468, 0.4723, 0.8196], ["O", 0.3109, 0.2349, 0.4925], ["O", 0.4086, 0.7388, 0.628], ["O", 0.5314, 0.7113, 0.5619], ["O", 0.0314, 0.7153, 0.9503], ["O", 0.8883, 0.8987, 0.9836], ["O", 0.9846, 0.9829, 0.8826], ["Y", 0.0157, 0.319, 0.6633], ["Y", 0.4331, 0.5154, 0.6363], ["Y", 0.7225, 0.3261, 0.5902], ["O", 0.4749, 0.5084, 0.787], ["Al", 0.1684, 0.438, 0.5976], ["Y", 0.922, 0.5644, 0.5964], ["Y", 0.1261, 0.871, 0.5897], ["O", 0.7266, 0.4576, 0.855], ["O", 0.6797, 0.1812, 0.6338], ["O", 0.2551, 0.7589, 0.5587], ["O", 0.7677, 0.6925, 0.588], ["Al", 0.7134, 0.8302, 0.8286], ["O", 0.9876, 0.1802, 0.9463], ["Y", 0.8898, 0.3427, 0.845], ["Y", 0.187, 0.7855, 0.7768], ["O", 0.8069, 0.4665, 0.5479], ["Y", 0.6105, 0.7471, 0.6296], ["O", 0.8492, 0.4173, 0.6367], ["O", 0.4145, 0.9365, 0.5705], ["O", 0.6517, 0.9275, 0.6426], ["O", 0.995, 0.8169, 0.7575], ["O", 0.5329, 0.2453, 0.9479], ["O", 0.3801, 0.1709, 0.5772], ["O", 0.4923, 0.4649, 0.494], ["O", 0.5574, 0.7194, 0.952], ["Y", 0.5051, 0.6355, 0.7364], ["Y", 0.0516, 0.932, 0.7059], ["O", 0.647, 0.0843, 0.721], ["O", 0.7121, 0.474, 0.9488], ["O", 0.2684, 0.5585, 0.8626], ["O", 0.1025, 0.019, 0.7618], ["O", 0.1897, 0.9465, 0.6464], ["Y", 0.6208, 0.3423, 0.8978], ["O", 0.1149, 0.1226, 0.4642], ["Y", 0.3212, 0.0573, 0.5277], ["O", 0.1357, 0.3978, 0.7112], ["O", 0.493, 0.0652, 0.8242], ["O", 0.6344, 0.8502, 0.7823], ["Y", 0.4359, 0.6339, 0.8414], ["O", 0.4085, 0.8396, 0.8652], ["Y", 0.3741, 0.2131, 0.8256], ["O", 0.4307, 0.2133, 0.7429], ["O", 0.7057, 0.9588, 0.8629], ["O", 0.5346, 0.7996, 0.7011], ["Y", 0.8156, 0.0315, 0.6319], ["Y", 0.015, 0.5025, 0.9329], ["Y", 0.1224, 0.1831, 0.8856], ["O", 0.9076, 0.5887, 0.8916], ["O", 0.8965, 0.3839, 0.4419], ["O", 0.6151, 0.7296, 0.8547], ["O", 0.9083, 0.3912, 0.9825], ["O", 0.9026, 0.2029, 0.5517], ["O", 0.1888, 0.7795, 0.706], ["Y", 0.3202, 0.373, 0.7239], ["Y", 0.6451, 0.4225, 0.794], ["O", 0.6839, 0.9999, 0.9554], ["Y", 0.5869, 0.8679, 0.908], ["O", 0.4179, 0.068, 0.6664], ["O", 0.7664, 0.2724, 0.7981], ["O", 0.7601, 0.2628, 0.4831], ["O", 0.7099, 0.5821, 0.7548], ["Y", 0.7133, 0.0974, 0.512], ["O", 0.6024, 0.5798, 0.6661], ["O", 0.7687, 0.7427, 0.4948], ["O", 0.3078, 0.4733, 0.5774], ["O", 0.9894, 0.1457, 0.6298], ["O", 0.5689, 0.4462, 0.5811], ["O", 0.0566, 0.3765, 0.8845], ["O", 0.1178, 0.8189, 0.8408], ["O", 0.2253, 0.1703, 0.7024], ["O", 0.5337, 0.048, 0.4853], ["O", 0.3547, 0.9017, 0.4624], ["O", 0.3727, 0.3839, 0.9833], ["Y", 0.9127, 0.6413, 0.7736], ["O", 0.3515, 0.558, 0.6992], ["O", 0.037, 0.5155, 0.4821], ["O", 0.0096, 0.1908, 0.8217], ["O", 0.7737, 0.7903, 0.913], ["O", 0.241, 0.3266, 0.7885], ["O", 0.1537, 0.0589, 0.5648], ["O", 0.7165, 0.9819, 0.5648], ["O", 0.9303, 0.5895, 0.7065], ["Y", 0.9755, 0.9672, 0.8101], ["Y", 0.562, 0.2267, 0.6886], ["Y", 0.6453, 0.5856, 0.5346], ["O", 0.1279, 0.6086, 0.7712], ["O", 0.9592, 0.4721, 0.8036], ["Y", 0.6718, 0.1232, 0.828], ["Y", 0.2513, 0.1365, 0.632], ["Y", 0.4388, 0.338, 0.5449], ["O", 0.8582, 0.7811, 0.8254], ["Y", 0.7603, 0.5021, 0.695], ["O", 0.3494, 0.9607, 0.7416], ["O", 0.9508, 0.9594, 0.5841], ["O", 0.6864, 0.3414, 0.7209], ["O", 0.0103, 0.7218, 0.5616], ["Y", 0.4566, 0.9048, 0.7962], ["O", 0.3884, 0.874, 0.9751], ["Y", 0.9311, 0.3642, 0.5134], ["O", 0.3797, 0.7305, 0.7825], ["O", 0.5048, 0.5077, 0.8925], ["Y", 0.8373, 0.0526, 0.9146]]}, "definitions": "The barrier for holes is the channel's valence edge less the insulator's, and that for electrons is the insulator's conduction edge less the channel's. By our own rule, the glass's valence edge passes over one filled level for every 20 anions, which in oxides usually puts it 0.2 to 0.7 eV under the highest, and with nitrogen can put it further. Its conduction edge passes over up to as many empty levels that are spread over fewer than ten atoms.", "run_times": ["r²SCAN and HSE06 on the channel's crystal in our DFT code (8 atoms): 44 s on 16 vCPUs (Intel Xeon).", "melt, quench and vibrations of the glass with PET-MAD, 6 runs (100 atoms): 1,407 to 1,757 s each on 4 vCPUs (AMD EPYC).", "r²SCAN relaxation of the glass in our DFT code, 6 runs (100 atoms): 154 to 314 s each on 16 vCPUs (AMD EPYC).", "levels of the glass in our DFT code, once with HSE06 and twice with dielectric-dependent PBE0, 6 runs (100 atoms): 286 to 358 s each on 16 vCPUs (AMD EPYC, Intel Xeon).", "melt and quench of the insulator on the channel with PET-MAD, 10 runs (229 atoms): 893 to 1,689 s each on 16 vCPUs (AMD EPYC).", "r²SCAN relaxation of the stack in our DFT code, 10 runs (229 atoms): 256 to 777 s each on 16 vCPUs (AMD EPYC, Intel Xeon)."]}